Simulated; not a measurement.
{"stack_from_the_bottom_up": "Ir(111) | TiSi(010)", "subject": "The electrical resistance and the adhesion of a clean, sharp join of two conductors, as at the floor of a via in a chip's wiring.", "series": ["Sharp joins with Ir(111) (what changes is the other conductor, and with it the match of the lattices)", "Sharp joins with TiSi(010) (what changes is the other conductor, and with it the match of the lattices)"], "method": {"structure": "Plane-wave PAW r²SCAN in our DFT code, at 0 K, with a smooth cutoff centred on 570 eV and no spin–orbit coupling. The slab has 161 atoms and 97 Å², with vacuum beyond it and a dipole correction. Its crystals share one plane lattice, at which each bulk was relaxed along the normal. Each lead's outer planes keep that bulk's spacing, and the upper ones move as one block. The rest was relaxed with 10 k-points in the plane and 0.2 eV of Gaussian smearing, without spin.", "search": "The learned potentials PET-MAD-XS and PET-MAD proposed forms, in 585 relaxations and short anneals. Those varied each crystal's translation and twin, and the number of each lead's atoms at its face (by whole formula units), which come from or go to its bulk. 2 of 2 independent searches ended within 0.01 J/m² of PET-MAD's lowest. r²SCAN relaxed 6 forms, and the lowest that kept both leads' crystals whole is given. The faces, their terminations and orientation, and the repeat were chosen, and not searched. The interfaces were kept sharp, so mixing and reaction weren't tried.", "resistance": "Landauer transmission at zero bias between two semi-infinite perfect crystals, from plane-wave PAW DFT in our DFT code, in r²SCAN, PBEsol, LAK (the meta-GGA of Lebeda, Aschebrock and Kümmel) and PBEsol+SOC (with spin–orbit coupling), all on one structure. The junction's potential comes from a slab of 296 atoms, with about 15 Å or more of each crystal, k-points that span 38 Å or more, a Gaussian smearing of 0.1 eV and no search for lower electronic states. Each crystal's potential comes from a bulk run of its own. The plane waves fade out smoothly around 570 eV in r²SCAN, 330 eV in PBEsol, 570 eV in LAK and 330 eV in PBEsol+SOC. The conductance per area, G, is averaged over the electrons' energies at 300 K, with the atoms at rest, and is summed over 50 inequivalent k-points in r²SCAN, on a fixed mesh of 12×8. With G₁ and G₂ the perfect crystals' ballistic conductances, the specific resistance is 1/G − (1/G₁ + 1/G₂)/2, a formula that takes the arriving electrons' directions to be randomised. 1 fΩ m² is 10⁻¹⁵ Ω m².", "adhesion": "The work of adhesion parts two materials. A bare lead is left with a perfect, pure face, for which any atoms come from or go to its bulk. Each half keeps the stack's plane lattice, and was shaken and relaxed by r²SCAN, with no search for reconstructions. The energies are single points with 20 k-points and 0.15 eV of smearing, extrapolated to none, each with a search for lower electronic states, which tries other magnetic orders in r²SCAN only. PBEsol and RPBE use r²SCAN's structures, scaled evenly to their own mean volume of the two leads."}, "checks_and_errors": {"resistance": "This method missed its lab check. On sharp joins of 27 pairs of elemental metals, the main method differed from the resistances measured in cold, mostly sputtered multilayers by a factor of 1.8 on average, with 16 too high, and several off by over threefold. A magnet counted by a quarter of the sum of its two spins' resistances. Without the 4 pairs that mix most in those samples the mean factor was 1.6. Where two pairs' measurements differ by over 75%, it ordered them rightly 83% of the time. Through a layer of h-BN it was many orders of magnitude under the one measurement, whose transferred sheet may not have been in clean contact. We found no usable measurement for a conducting liner, a residue or a compound's join. As a second code, SIESTA with TBtrans repeated 88 of our smaller junctions in PBEsol, on the same structures and by the same formula. Of those, 53 had a liner or residue, and 81 were drawn at random. It gave no result on 2 more. It hadn't finished 2 more. Our DFT code's whole resistance differed from SIESTA's by a median 1.9%, and by at most 17%.", "adhesion": "Works of adhesion missed our lab check, on 12 similar pairs, nearly all with Cu. Clean cells at 0 K differed from the measurements, most of which were made hot, by 99% of their size on average (10 too high).", "our_tests_of_these_stacks": "In 12 stacks, longer leads with refined k-points moved the resistance by under 4%, but by 9% through graphene. In eight, denser k-points moved the work by under 1%. Relaxing 4 Å more of each lead moved the work by up to 3%, and the resistance by up to 4% in six joins and by 5, 9 and 21% through three crystalline films. In 12 joins drawn at random, a search of twice the effort from another seed found a form over 0.01 J/m² lower once, by 0.02 J/m². Another orientation can change both values far more. ", "limits": "A real join is often rough, mixed or contaminated. A small repeat has no widely spaced misfit dislocations, and fixes the crystals' orientation and strain."}, "layers_in_r²SCAN": {"lower Ir": {"crystal": "fcc", "surface_cells": 15, "principal_strains_in_the_plane_percent": [1.3, -0.6], "strain_along_the_normal_percent": -0.2}, "upper TiSi": {"crystal": "FeB type", "axes_of_its_indices_A": [6.5, 3.6, 5.0], "surface_cells": 3, "principal_strains_in_the_plane_percent": [0.6, -1.3], "strain_along_the_normal_percent": 0.4, "least_angle_between_its_closest_rows_and_those_of_the_crystal_below_deg": 8}, "atoms_added_to_the_lower_and_the_upper_lead's_perfect_face": [0, 2]}, "resistance": {"by_method": {"r²SCAN": {"specific_resistance_fOhm_m2": 4.39, "conductance_per_fOhm_m2": 0.15, "perfect_crystal's_ballistic_conductance_per_fOhm_m2": {"lower Ir": 1.89, "upper TiSi": 0.249}, "percent_of_channels_reflected": {"lower Ir": 92.1, "upper TiSi": 39.7}, "percent_that_must_reflect_for_want_of_a_channel_at_the_same_wavevector_of_this_cell": {"lower Ir": 87.0, "upper TiSi": 0.0}, "change_in_the_resistance_on_every_other_k_point_percent": -5.3}, "PBEsol": {"specific_resistance_fOhm_m2": 4.25, "conductance_per_fOhm_m2": 0.1554, "perfect_crystal's_ballistic_conductance_per_fOhm_m2": {"lower Ir": 1.91, "upper TiSi": 0.261}, "percent_of_channels_reflected": {"lower Ir": 91.9, "upper TiSi": 40.4}, "percent_that_must_reflect_for_want_of_a_channel_at_the_same_wavevector_of_this_cell": {"lower Ir": 86.0, "upper TiSi": 0.0}, "program's_estimate_of_the_k_sum's_error_in_the_conductance_percent": 0.9}, "LAK": {"specific_resistance_fOhm_m2": 4.54, "conductance_per_fOhm_m2": 0.146, "perfect_crystal's_ballistic_conductance_per_fOhm_m2": {"lower Ir": 1.86, "upper TiSi": 0.244}, "percent_of_channels_reflected": {"lower Ir": 92.1, "upper TiSi": 40.3}, "percent_that_must_reflect_for_want_of_a_channel_at_the_same_wavevector_of_this_cell": {"lower Ir": 87.0, "upper TiSi": 0.0}, "change_in_the_resistance_on_every_other_k_point_percent": -3.8}, "PBEsol+SOC": {"specific_resistance_fOhm_m2": 4.39, "conductance_per_fOhm_m2": 0.1509, "perfect_crystal's_ballistic_conductance_per_fOhm_m2": {"lower Ir": 1.81, "upper TiSi": 0.255}, "percent_of_channels_reflected": {"lower Ir": 91.7, "upper TiSi": 40.8}, "percent_that_must_reflect_for_want_of_a_channel_at_the_same_wavevector_of_this_cell": {"lower Ir": 86.0, "upper TiSi": 2.0}, "change_in_the_resistance_on_every_other_k_point_percent": -7.2}}, "range_across_methods_as_percent_of_their_mean": 6.4, "what_it_adds_to_a_via_of_10_by_10_nm_in_r²SCAN_ohm": 43.9, "specific_resistance_if_the_join_scattered_every_electron_at_random_from_r²SCAN's_leads_fOhm_m2": 2.27}, "adhesion": {"lower Ir | upper TiSi": {"work_of_adhesion_J_m2": {"r²SCAN": 4.58, "PBEsol": 4.82, "RPBE": 3.87}, "work_functions_of_the_parted_faces_in_r²SCAN_eV": {"lower half": 5.56, "upper half": 3.94}}}, "other_low_forms": [{"r²SCAN_energy_over_the_given_form_J_m2": 0.039, "atoms_added_to_the_lower_and_the_upper_lead's_perfect_face": [0, 0], "r²SCAN_specific_resistance_fOhm_m2": 4.64}], "with_copper_for_comparison": {"Cu(111) | Ir(111)": {"specific_resistance_fOhm_m2": {"r²SCAN": 0.486, "PBEsol": 0.488, "LAK": 0.503, "PBEsol+SOC": 0.496}, "work_of_adhesion_J_m2": {"r²SCAN": 3.39, "PBEsol": 3.57, "RPBE": 2.62}}, "Cu(111) | TiSi(010)": {"specific_resistance_fOhm_m2": {"r²SCAN": 6.02, "PBEsol": 5.89, "LAK": 6.13}, "work_of_adhesion_J_m2": {"r²SCAN": 2.62, "PBEsol": 2.87, "RPBE": 2.01}}}, "bonds_and_charges_in_r²SCAN": {"lower Ir | upper TiSi": {"spacing_of_the_two_first_layers_A": 2.06, "their_ranges_of_heights_A": [0.42, 0.63], "pairs_of_the_two_materials": {"Ir-Si": {"shortest_A": 2.31, "within_3.02_A": {"per_nm2": 21.7, "mean_A": 2.48}}, "Ir-Ti": {"shortest_A": 2.35, "within_3.43_A": {"per_nm2": 23.8, "mean_A": 2.8}}}, "atoms_at_the_interface": {"lower Ir": {"Ir": {"atoms": 15, "mean_bader_charge_e": -0.58, "mean_hirshfeld_moment_muB": 0.0}}, "upper TiSi": {"Ti": {"atoms": 7, "mean_bader_charge_e": 1.31, "mean_hirshfeld_moment_muB": 0.0}, "Si": {"atoms": 7, "mean_bader_charge_e": 0.1, "mean_hirshfeld_moment_muB": 0.0}}}}, "the leads' deeper relaxed planes": {"lower Ir": {"Ir": {"atoms": 30, "mean_bader_charge_e": 0.0, "mean_hirshfeld_moment_muB": 0.0}}, "upper TiSi": {"Ti": {"atoms": 18, "mean_bader_charge_e": 1.25, "mean_hirshfeld_moment_muB": 0.0}, "Si": {"atoms": 18, "mean_bader_charge_e": -1.31, "mean_hirshfeld_moment_muB": 0.0}}}, "net_bader_charge_e_per_nm2": {"lower Ir": -9.1, "upper TiSi": 9.1}}, "notes": ["r²SCAN found moments of up to 0.4 μB in the stack and 0.4 μB in the upper half, counting the slab's far faces. The other methods' single points lost them, so those moments may be an artefact of r²SCAN."], "structure": {"about": "The relaxed slab. Its first 30 atoms and its next 36 are perfect crystal, which the lower and the upper lead continue.", "cell_A": [[8.1778, 0.0, 0.0], [1.1346, 11.8254, 0.0], [0.0, 0.0, 36.0]], "atoms_A": [["Ir", 2.695, 3.157, 8.716], ["Ir", 1.287, 5.522, 8.716], ["Ir", 8.056, 7.887, 8.716], ["Ir", 6.647, 10.252, 8.716], ["Ir", 4.104, 0.792, 8.716], ["Ir", 5.421, 3.157, 8.716], ["Ir", 4.012, 5.522, 8.716], ["Ir", 2.604, 7.887, 8.716], ["Ir", 1.195, 10.252, 8.716], ["Ir", 6.83, 0.792, 8.716], ["Ir", 8.147, 3.157, 8.716], ["Ir", 6.738, 5.522, 8.716], ["Ir", 5.33, 7.887, 8.716], ["Ir", 3.921, 10.252, 8.716], ["Ir", 1.378, 0.792, 8.716], ["Ir", 1.325, 3.946, 6.5], ["Ir", 8.094, 6.311, 6.5], ["Ir", 6.685, 8.676, 6.5], ["Ir", 5.276, 11.041, 6.5], ["Ir", 2.733, 1.581, 6.5], ["Ir", 4.051, 3.946, 6.5], ["Ir", 2.642, 6.311, 6.5], ["Ir", 1.233, 8.676, 6.5], ["Ir", 8.002, 11.041, 6.5], ["Ir", 5.459, 1.581, 6.5], ["Ir", 6.776, 3.946, 6.5], ["Ir", 5.368, 6.311, 6.5], ["Ir", 3.959, 8.676, 6.5], ["Ir", 2.55, 11.041, 6.5], ["Ir", 8.185, 1.581, 6.5], ["Ti", 3.51, 0.008, 25.0], ["Ti", 1.541, 7.892, 25.0], ["Ti", 6.614, 3.95, 25.0], ["Ti", 1.732, 2.94, 25.0], ["Ti", 7.94, 10.823, 25.0], ["Ti", 4.836, 6.882, 25.0], ["Si", 2.484, 10.437, 25.0], ["Si", 7.558, 6.495, 25.0], ["Si", 4.454, 2.554, 25.0], ["Si", 7.652, 1.42, 25.0], ["Si", 5.682, 9.304, 25.0], ["Si", 2.578, 5.362, 25.0], ["Ti", 0.953, 0.377, 26.822], ["Ti", 7.161, 8.26, 26.822], ["Ti", 4.057, 4.318, 26.822], ["Ti", 3.866, 9.27, 26.822], ["Ti", 0.762, 5.328, 26.822], ["Ti", 5.836, 1.387, 26.822], ["Si", 3.113, 1.773, 26.822], ["Si", 1.144, 9.657, 26.822], ["Si", 6.217, 5.715, 26.822], ["Si", 6.124, 10.79, 26.822], ["Si", 3.02, 6.848, 26.822], ["Si", 8.093, 2.906, 26.822], ["Ti", 3.51, 0.008, 28.644], ["Ti", 1.541, 7.892, 28.644], ["Ti", 6.614, 3.95, 28.644], ["Ti", 1.732, 2.94, 28.644], ["Ti", 7.94, 10.823, 28.644], ["Ti", 4.836, 6.882, 28.644], ["Si", 2.484, 10.437, 28.644], ["Si", 7.558, 6.495, 28.644], ["Si", 4.454, 2.554, 28.644], ["Si", 7.652, 1.42, 28.644], ["Si", 5.682, 9.304, 28.644], ["Si", 2.578, 5.362, 28.644], ["Ir", 6.878, 0.718, 15.379], ["Ir", 5.461, 3.147, 15.34], ["Ir", 4.029, 5.523, 15.325], ["Ir", 2.583, 7.83, 15.398], ["Ir", 1.168, 10.185, 15.506], ["Ir", 1.433, 0.802, 15.656], ["Ir", 8.16, 3.113, 15.58], ["Ir", 6.692, 5.512, 15.55], ["Ir", 5.314, 7.871, 15.352], ["Ir", 3.909, 10.322, 15.306], ["Ir", 4.072, 0.794, 15.316], ["Ir", 2.657, 3.172, 15.402], ["Ir", 1.165, 5.484, 15.233], ["Ir", 8.089, 7.83, 15.354], ["Ir", 6.615, 10.288, 15.466], ["Ir", 5.461, 1.578, 13.099], ["Ir", 4.046, 3.942, 13.092], ["Ir", 2.61, 6.297, 13.099], ["Ir", 1.225, 8.664, 13.14], ["Ir", 7.987, 11.021, 13.144], ["Ir", 8.176, 1.573, 13.146], ["Ir", 6.768, 3.949, 13.141], ["Ir", 5.345, 6.321, 13.102], ["Ir", 3.94, 8.679, 13.096], ["Ir", 2.511, 11.045, 13.145], ["Ir", 2.698, 1.589, 13.144], ["Ir", 1.302, 3.921, 13.114], ["Ir", 8.03, 6.324, 13.06], ["Ir", 6.669, 8.68, 13.114], ["Ir", 5.265, 11.047, 13.106], ["Ir", 4.059, 2.362, 10.917], ["Ir", 2.654, 4.725, 10.901], ["Ir", 1.243, 7.094, 10.901], ["Ir", 8.025, 9.461, 10.906], ["Ir", 5.481, 0.001, 10.907], ["Ir", 6.802, 2.368, 10.913], ["Ir", 5.391, 4.734, 10.907], ["Ir", 3.969, 7.102, 10.902], ["Ir", 2.559, 9.476, 10.918], ["Ir", 0.02, 0.007, 10.92], ["Ir", 1.336, 2.363, 10.902], ["Ir", 8.112, 4.726, 10.9], ["Ir", 6.694, 7.112, 10.886], ["Ir", 5.291, 9.471, 10.904], ["Ir", 2.735, 0.008, 10.911], ["Ti", 4.654, 11.658, 17.642], ["Ti", 2.3, 5.573, 17.29], ["Ti", 6.734, 3.876, 17.744], ["Ti", 1.714, 2.931, 17.759], ["Ti", 7.876, 10.904, 17.757], ["Ti", 4.978, 6.612, 17.661], ["Si", 2.287, 10.747, 17.49], ["Si", 7.818, 6.281, 17.478], ["Si", 5.442, 1.532, 17.134], ["Si", 7.897, 1.386, 17.474], ["Si", 6.734, 8.63, 17.175], ["Si", 4.185, 3.938, 17.154], ["Ti", 0.97, 0.409, 19.535], ["Ti", 7.18, 8.223, 19.568], ["Ti", 4.046, 4.35, 19.58], ["Ti", 3.77, 9.33, 19.542], ["Ti", 0.767, 5.316, 19.611], ["Ti", 5.88, 1.343, 19.56], ["Si", 3.226, 1.75, 19.437], ["Si", 1.129, 9.754, 19.571], ["Si", 6.322, 5.689, 19.551], ["Si", 6.073, 10.682, 19.509], ["Si", 2.986, 6.809, 19.429], ["Si", 8.118, 2.852, 19.569], ["Ti", 3.515, 0.006, 21.354], ["Ti", 1.553, 7.912, 21.344], ["Ti", 6.633, 3.934, 21.375], ["Ti", 1.765, 2.92, 21.351], ["Ti", 7.908, 10.829, 21.374], ["Ti", 4.835, 6.86, 21.326], ["Si", 2.463, 10.474, 21.374], ["Si", 7.576, 6.492, 21.38], ["Si", 4.459, 2.539, 21.327], ["Si", 7.665, 1.407, 21.376], ["Si", 5.654, 9.289, 21.339], ["Si", 2.58, 5.384, 21.358], ["Ti", 0.959, 0.384, 23.186], ["Ti", 7.152, 8.264, 23.167], ["Ti", 4.059, 4.317, 23.163], ["Ti", 3.853, 9.274, 23.162], ["Ti", 0.764, 5.326, 23.185], ["Ti", 5.834, 1.383, 23.168], ["Si", 3.129, 1.773, 23.173], ["Si", 1.139, 9.658, 23.182], ["Si", 6.217, 5.717, 23.178], ["Si", 6.107, 10.781, 23.179], ["Si", 3.024, 6.846, 23.171], ["Si", 8.107, 2.899, 23.183], ["Si", 3.933, 8.894, 17.127], ["Ti", 1.376, 8.159, 17.691]]}, "run_times": ["r²SCAN relaxation of a bulk crystal, in our DFT code (1 atoms): 6 s on 8 vCPUs (AMD EPYC).", "r²SCAN relaxation of a bulk crystal, in our DFT code (8 atoms): 51 s on 16 vCPUs (Intel Xeon).", "r²SCAN relaxation of the bulk crystals on their common plane lattice, in our DFT code (8 atoms): 95 s on 16 vCPUs (Intel Xeon).", "search for the stack's forms with the learned potentials PET-MAD-XS and PET-MAD, 2 runs (161 atoms): 1,216 to 1,249 s each on 16 vCPUs (AMD EPYC, Intel Xeon).", "r²SCAN relaxation of the stack, in our DFT code, 6 runs (158 to 161 atoms): 497 to 1,232 s each on 32 vCPUs (AMD EPYC, Intel Xeon).", "r²SCAN single point of a strained bulk crystal, in our DFT code, 2 runs (1 to 8 atoms): 101 to 144 s each on 16 vCPUs (AMD EPYC, Intel Xeon).", "r²SCAN single point, in our DFT code, 2 runs (159 to 161 atoms): 8,589 to 11,573 s each on 32 vCPUs (Intel Xeon).", "r²SCAN relaxation of one of the parted halves, in our DFT code, 2 runs (75 to 84 atoms): 232 to 257 s each on 16 vCPUs (Intel Xeon).", "r²SCAN single point, in our DFT code, in which at least one calculation stopped for want of memory: 1,445 s on 16 vCPUs (Intel Xeon).", "r²SCAN single point, in our DFT code (75 atoms): 76 s on one H100.", "PBEsol relaxation of a bulk crystal, in our DFT code (1 atoms): 5 s on 8 vCPUs (AMD EPYC).", "PBEsol relaxation of a bulk crystal, in our DFT code (8 atoms): 23 s on 16 vCPUs (AMD EPYC).", "PBEsol single point, in our DFT code, in which at least one calculation stopped for want of memory: 532 s on 16 vCPUs (Intel Xeon).", "PBEsol single point, in our DFT code, 3 runs (75 to 161 atoms): 20 to 46 s each on one H100.", "RPBE relaxation of a bulk crystal, in our DFT code (1 atoms): 5 s on 8 vCPUs (AMD EPYC).", "RPBE relaxation of a bulk crystal, in our DFT code (8 atoms): 33 s on 16 vCPUs (AMD EPYC).", "RPBE single point, in our DFT code, in which at least one calculation stopped for want of memory: 346 s on 16 vCPUs (Intel Xeon).", "RPBE single point, in our DFT code, 3 runs (75 to 161 atoms): 25 to 63 s each on one H100.", "r²SCAN single point, in our DFT code (84 atoms): 4,699 s on 16 vCPUs (Intel Xeon).", "PBEsol single point of a strained bulk crystal, in our DFT code (8 atoms): 40 s on 16 vCPUs (AMD EPYC).", "RPBE single point of a strained bulk crystal, in our DFT code (8 atoms): 68 s on 16 vCPUs (AMD EPYC).", "r²SCAN transmission in our DFT code, 2 runs (294 to 296 atoms): 229 to 242 s each on one H100.", "PBEsol transmission in our DFT code, 2 runs (296 atoms): 144 to 1,081 s each on one H100.", "LAK transmission in our DFT code (296 atoms): 239 s on one H100.", "PBEsol+SOC transmission in our DFT code (296 atoms): 885 s on one H100.", "transmission in our DFT code, with no result as it passed its time limit: 7,204 s on one H100.", "PBEsol+SOC transmission in our DFT code, in which at least one calculation stopped for want of memory: 230 s on 32 vCPUs (AMD EPYC)."]}